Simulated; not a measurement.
{"formula": "MnPd3Ga", "space_group": "C2/c", "property": "magnetic ground state among collinear orders", "method": {"name": "r²SCAN", "program": "dft", "known_error": "On metals of V to Ni other than oxides and halides in our tests, it told rightly whether a magnet has a net moment or is an antiferromagnet in 82 of 96, made strong magnets' net moments 14% too large on average, and gave moments to 13 of 22 that have no magnetic order. Its competing phases and elements may have used any of our builds. Put on one zero, their energies agreed within 0.13 meV per atom in nine of ten, but about one magnetic run in fifty ended in another state."}, "notes": ["The moments are spins alone, and a site's is that within a sphere whose radius is about 0.4 of its atom's shortest bond.", "A label such as Pd3 counts that element's sites, in the structure's order.", "Plain r²SCAN's moments in the antiferromagnetic metals that we tested were about right where the measured ones are large, but 1 to 2 μB too high where those are about 2 μB or less. Plain r²SCAN also gives moments, small or large, to many metals that have no magnetic order."], "caution": "Some of these results are doubtful; see the notes after them.", "structure": {"cell": {"a": 4.441, "b": 15.085, "c": 4.441, "beta": 99.07}, "sites": [["Mn", "4e", 0, 0.1486, 0.25], ["Pd", "4e", 0, 0.5582, 0.25], ["Pd", "4e", 0, 0.7497, 0.25], ["Pd", "4e", 0, 0.9415, 0.25], ["Ga", "4e", 0, 0.3546, 0.25]], "relaxed_in": "r²SCAN", "starting_structure": "a calculated one from the Alexandria database"}, "values": {"magnetic_order": "antiferromagnetic", "kind_of_order_is_decided_in_this_method": true, "net_moment_μB_per_formula_unit": 0.0, "site_moments_μB": {"Mn": [4.07, -4.07], "Pd3": [0.03, -0.03]}, "list_of_orders": [{"order": "the ground state's order (spins opposed in none of the Mn–Mn pairs at 4.20 Å, all at 4.44 Å and half at 5.00 Å)", "energy_meV_per_magnetic_atom": -23}, {"order": "parallel spins", "energy_meV_per_magnetic_atom": 0}, {"order": "spins opposed in none of the Mn–Mn pairs at 4.20 Å, none at 4.44 Å and all at 5.00 Å", "energy_meV_per_magnetic_atom": 2.5}, {"order": "spins opposed in all of the Mn–Mn pairs at 4.20 Å, none at 4.44 Å and all at 5.00 Å", "energy_meV_per_magnetic_atom": 9.5}]}, "ground_state": {"method": "r²SCAN", "program": "dft", "energy_above_hull_meV_per_atom": 54}, "notes_on_the_results": {"notes": ["By their coarse meshes of k-points, the list's energies can be several meV off.", "Spins are parallel out to 4.20 Å, and opposed in all of the Mn–Mn pairs at 4.44 Å and in all at 4.56 Å.", "This is the lowest state found from 15 collinear starts. The list's distances and energies, per Mn, are from rougher runs with fewer k-points, on one structure close to the final one. With the two compared states relaxed and with the full k-points, this state lies 19.1 meV per Mn below parallel spins. The list leaves out further states, from +10.1 up.", "In its magnetic order, a distortion strains the crystal by up to 0.2% and shifts atoms by up to 0.01 Å, which is averaged out in the structure that is given."]}}